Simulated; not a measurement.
{"formula": "LaNi4P3", "space_group": "P4/mmm", "property": "orbital make-up of the electronic states", "method": {"name": "r²SCAN, with Löwdin's projections of the states", "program": "our DFT code", "known_error": "In our tests on 61 crystals, our DFT code and VASP agreed within 0.05 eV on a centre and 1 point on a share nine times in ten, but another choice of orbitals often changes a share by 10 to 60% of itself, and typically moves a centre by 0.1 eV, or by 0.3 for an early metal's d and 0.7 for a metal's p."}, "notes": ["Our DFT code projects the states on free atoms' orbitals, made orthogonal by Löwdin's method, and our own script averages over energy, so counts and shares are approximate.", "A shell's centre is the mean energy of the middle 80% of its filled states, over all its element's atoms, and its marks are the means around their 10% and 90% points. Its count includes its share of the bonds, so a formally empty shell has one too.", "Energies are from the Fermi level, and states are counted down to −12 eV, or −17 for La 5d and P 3p. A shell may have gaps between its marks, so its centre is a mean and needn't be a level. Weight in a distant band can pull a mark far out, and the centre too.", "Densities of states are of both spins, and are converged to about 5%, except beside narrow peaks and in dips. Those at the Fermi level are averaged over about 0.1 eV, so beside a steep edge they take in its tail.", "The rest of the states lies in shells that aren't named, such as most elements' outer s, or in no orbital, as between the atoms. Most metals' empty p shells aren't projected on, so their neighbours' counts and shares take in part of that weight.", "The d shell of La is wide enough to take in part of the neighbours' states, so its weight in the filled states and at the Fermi level can be too high.", "The f shell of La is empty in the free atom, so its count is mixed in from other states, and its weight in the filled states and at the Fermi level depends much on the projection."], "structure": {"cell": {"a": 3.754, "c": 8.285}, "sites": [["La", "1a", 0, 0, 0], ["Ni", "4i", 0, 0.5, 0.3454], ["P", "1b", 0, 0, 0.5], ["P", "2h", 0.5, 0.5, 0.2014]], "relaxed_in": "r²SCAN", "starting_structure": "a calculated one from the Alexandria database"}, "values": {"filled_shells": {"La 5d": {"electrons_per_atom": 2.2, "centre_eV": -3.19, "lower_mark_eV": null, "upper_mark_eV": -0.3}, "La 4f": {"electrons_per_atom": 0.2, "centre_eV": -1.94, "lower_mark_eV": -5.7, "upper_mark_eV": -0.2}, "Ni 3d": {"electrons_per_atom": 8.8, "centre_eV": -2.5, "lower_mark_eV": -4.7, "upper_mark_eV": -0.9}, "P 3p": {"electrons_per_atom": 3.8, "centre_eV": -4.66, "lower_mark_eV": -6.7, "upper_mark_eV": -1.2}}, "states_at_the_fermi_level_per_eV_per_atom": 0.78, "mean_states_per_eV_per_atom_in_ranges_from_the_fermi_level": {"−1.5 to 0 eV": 0.72, "−0.3 to 0 eV": 0.85, "0 to 0.3 eV": 0.79, "0 to 1.5 eV": 0.47}, "shares_at_the_fermi_level_percent": {"Ni 3d": 54, "P 3p": 25, "La 5d": 12, "La 4f": 2, "the rest": 7}, "states_at_the_fermi_level_per_eV_per_atom_of_its_element": {"La 5d": 0.76, "La 4f": 0.11, "Ni 3d": 0.85, "P 3p": 0.52}}, "ground_state": {"method": "r²SCAN", "program": "our DFT code", "energy_above_hull_meV_per_atom": 57, "magnetic_order": "none"}, "notes_on_the_results": {"notes": ["Part of La 5d lies far down, among the s bands, which pull its lower mark down to −9.5 eV, so that isn't given as a value.", "Within 1.5 eV of the Fermi level the density of states, per eV and atom and averaged over about 0.1 eV, is highest (0.99) at the lower end of that range. Within 1.5 eV of the Fermi level it is lowest (0.28) at +0.90 eV."]}, "run_times": {"this_property": ["Our DFT code, r²SCAN single point with density of states (8 atoms, 500 k-points, 2,592-point k-mesh for the density of states): 15 s on 16 vCPUs (AMD EPYC)."]}}